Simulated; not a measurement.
{"formula": "K2Pd3S4", "space_group": "Fddd", "property": "orbital make-up of the electronic states", "method": {"name": "r²SCAN, with Löwdin's projections of the states", "program": "our DFT code", "known_error": "In our tests on 61 crystals, our DFT code and VASP agreed within 0.05 eV on a centre and 1 point on a share nine times in ten, but another choice of orbitals often changes a share by 10 to 60% of itself, and typically moves a centre by 0.1 eV, or by 0.3 for an early metal's d and 0.7 for a metal's p."}, "notes": ["Our DFT code projects the states on free atoms' orbitals, made orthogonal by Löwdin's method, and our own script averages over energy, so counts and shares are approximate.", "A shell's centre is the mean energy of the middle 80% of its filled states, over all its element's atoms, and its marks are the means around their 10% and 90% points. Its count includes its share of the bonds, so a formally empty shell has one too.", "Energies are from the valence-band top, and states are counted down to −12 eV, or −17 for K 3p and S 3p. A shell may have gaps between its marks, so its centre is a mean and needn't be a level. Weight in a distant band can pull a mark far out, and the centre too.", "The shares of the highest filled and the lowest empty state are means over any states that are degenerate with them. Those within 0.3 eV can differ, since a flatter band nearby can outweigh that state.", "The rest of the states lies in shells that aren't named, such as most elements' outer s, or in no orbital, as between the atoms. Most metals' empty p shells aren't projected on, so their neighbours' counts and shares take in part of that weight.", "The remaining notes are on the crystal's structure and ground state.", "The gap in r²SCAN is typically 20 to 30% too narrow, by our tests."], "values": {"filled_shells": {"K 3p": {"electrons_per_atom": 6.0, "centre_eV": -14.08, "lower_mark_eV": -14.2, "upper_mark_eV": -13.9}, "Pd 4d": {"electrons_per_atom": 8.9, "centre_eV": -2.59, "lower_mark_eV": -4.9, "upper_mark_eV": -0.7}, "S 3p": {"electrons_per_atom": 4.6, "centre_eV": -2.98, "lower_mark_eV": -5.1, "upper_mark_eV": -0.5}}, "shares_within_0.3_eV_of_the_valence_band_top_percent": {"Pd 4d": 48, "S 3p": 47, "the rest": 5}, "shares_within_0.3_eV_of_the_conduction_band_bottom_percent": {"S 3p": 49, "Pd 4d": 35, "the rest": 16}, "shares_of_the_highest_filled_state_percent": {"Pd 4d": 61, "S 3p": 31, "the rest": 8}, "shares_of_the_lowest_empty_state_percent": {"S 3p": 44, "Pd 4d": 35, "the rest": 20}}, "structure": {"origin_choice": 2, "cell": {"a": 6.12, "b": 10.704, "c": 25.839}, "sites": [["K", "16g", 0.125, 0.125, 0.5467], ["Pd", "8a", 0.125, 0.125, 0.125], ["Pd", "16g", 0.125, 0.125, 0.3742], ["S", "32h", 0.1192, 0.2912, 0.0651]], "relaxed_in": "r²SCAN", "starting_structure": "a calculated one from the Materials Project"}, "ground_state": {"method": "r²SCAN", "program": "our DFT code", "energy_above_hull_meV_per_atom": 0, "magnetic_order": "none"}, "notes_on_the_results": {"notes": ["The highest energy at which K 3p holds most of the states is −13.99 eV, with no empty range between that and the next filled states."]}, "run_times": {"this_property": ["Our DFT code, r²SCAN single point with density of states (18 atoms, 5×5×5 k-mesh, 11×11×11 k-mesh for the density of states): 56 s on 16 vCPUs (AMD EPYC)."]}}